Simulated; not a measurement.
{"material": "amorphous SiO₂/largely crystalline HfO₂ with an oxide layer of 50% Nb and 50% Sc", "family": "dipole layers between amorphous silica and largely crystalline hafnia", "design": {"dopant": "Sc", "codopant": "Nb", "share": 50}, "added_cations_1e14_per_cm2": {"Nb": 3.63, "Sc": 3.63}, "method": "Learned potentials made this structure. NEP89 quenched the two films, and PET-MAD relaxed them, and then, with every mass set to 25 u, melted the middle of the stack at 5000 K, held it at 3200 K for 4.5 ps, cooled it to 1400 K in 9 ps and then to 100 K, and relaxed it. r²SCAN at 500 eV (PAW, Γ point, dipole correction) then relaxed it for up to 12 steps, towards 0.12 eV/Å. Atoms tagged 0 stayed where the potentials put them, and those tagged 2 moved as one body. The undoped stacks' and crystalline oxides' values were calculated beforehand in the DFT code, with the same PAW files. A threshold shift is the vacuum step of a blank, which is the same stack with a layer of HfO₂, less this stack's.", "check_against_measurements": "This method missed its check: for six elements, differences between mean shifts were 0.32 V off, where 0.25 was allowed and predicting no change gives 0.44. That supports a large change's direction, and not its size. The other quantities are unchecked. No measured shift was compared for Nb. Measured with Sc alone, in other stacks: −0.05 V for a whole film of its oxide, with fixed charge taken out (Adachi et al., ECS Transactions 11(4), 157, 2007).", "limits": "There is no silicon channel, gate metal or fixed charge, and the layer was put at the interface by hand. The potentials have no explicit long-range electrostatics. PET-MAD's energies favour large dipoles more than r²SCAN's do, so it probably exaggerates differences between layers. The slab's free faces can set its gap. The melt's height is fixed by an assumed volume for each oxide, which the added thickness mostly repeats.", "note": "This is one small glass. Its step scatters from glass to glass by 0.6 to 1.2 V, depending on the layer, so only the mean of many is a prediction. A state's shares are as the DFT code divides it among the atoms, and another division would give other shares.", "zero_of_the_shifts": "The blank only adds HfO₂ to HfO₂, which should shift nothing, yet its vacuum step lies 0.26 ± 0.05 V from that of the stack with no layer, for an unknown cause. So the zero of these shifts is unsure by about that much, and those from the blank were mostly more negative than the measured ones. This layer's mean shift is negative from the blank and positive from the stack with no layer, so the calculation doesn't show which way it moves a threshold.", "threshold_shift_of_all_cells_V": {"mean": -0.1, "standard_error": 0.065, "cells": 128, "mean_from_the_stack_with_no_layer": 0.164}, "r2SCAN": {"vacuum_step_hafnia_less_silica_eV": -1.164, "slab_gap_eV": 3.917, "highest_filled_state_shares": {"O": 0.95, "Si": 0.0, "Hf": 0.05, "Sc": 0.0, "Nb": 0.0}, "lowest_empty_state_shares": {"O": 0.33, "Si": 0.01, "Hf": 0.01, "Sc": 0.04, "Nb": 0.61}, "threshold_shift_V": -0.48, "largest_force_left_eV_per_angstrom": 0.063, "dopants": {"Nb": {"effective_coordination_number": 4.26, "oxygen_bond_angstrom": 1.889, "share_of_its_oxygens_on_Si": 0.41, "share_of_its_oxygens_on_Hf": 0.12}, "Sc": {"effective_coordination_number": 4.89, "oxygen_bond_angstrom": 2.057, "share_of_its_oxygens_on_Si": 0.3, "share_of_its_oxygens_on_Hf": 0.35}}, "Si_O_Si_bridges": 43, "oxygens_on_one_Si": 10, "O_O_bonds": 0}, "structure_from_the_learned_potentials": {"cell_angstrom": [10.5, 10.5, 29.0], "elements": "O O O O O O Si Si Si O O O Si O Si Si Si Si O O O O O Si O O O Si O O Si O O O Si O O O Si O O Si O O O O O Si Si O Si O O O O O Si O O Si O Si O Si Si Si O O Si O O O O Hf Hf O Hf Hf O O Hf O O O Hf O O O O O O O Hf O Hf O O O O O Hf Hf O O O Hf Hf Hf O Hf O Hf O O O Hf O Hf O O O O O Hf O O O O O Hf O O Hf O Hf O O O Hf O O Hf Hf O O O O Sc O Sc O Nb O Nb Sc Sc O O Nb O O Nb O O O O O O", "tags": "110011000000110100011000011101011011011011000001000010111000010101010111122221121222212121222121212221222112111121121212212111122212111111112212111111111111111111111111", "positions_angstrom": [[9.413, 7.943, 11.584], [3.224, 5.504, 10.401], [2.245, 6.961, 5.85], [9.739, 0.756, 5.063], [2.027, 0.827, 10.73], [6.615, 9.082, 10.319], [4.377, 3.445, 6.631], [8.325, 4.834, 6.412], [2.793, 5.748, 6.778], [3.972, 4.904, 5.999], [1.731, 2.239, 8.702], [9.006, 8.667, 5.391], [5.89, 8.752, 13.831], [2.554, 8.882, 11.94], [6.05, 4.673, 8.639], [7.083, 10.284, 11.302], [5.438, 9.182, 6.468], [8.047, 7.608, 6.188], [8.058, 1.578, 6.834], [2.381, 3.355, 11.321], [4.227, 7.879, 10.113], [2.16, 9.079, 7.601], [0.265, 2.458, 6.64], [9.608, 6.411, 8.423], [4.755, 3.789, 8.192], [6.615, 3.526, 9.672], [0.155, 10.0, 12.556], [9.96, 9.421, 11.185], [3.973, 8.956, 5.792], [5.739, 5.503, 16.526], [6.451, 1.424, 6.712], [6.501, 1.227, 10.867], [4.813, 4.67, 12.279], [10.213, 9.863, 7.27], [9.265, 6.335, 11.509], [2.497, 5.576, 12.892], [1.187, 9.284, 5.193], [5.665, 6.042, 9.317], [3.527, 0.122, 14.335], [9.506, 5.06, 7.524], [9.482, 5.943, 9.95], [3.241, 4.666, 11.787], [5.422, 9.258, 8.111], [1.712, 4.614, 7.25], [3.032, 2.526, 6.518], [6.487, 8.022, 6.061], [5.645, 2.652, 6.0], [4.093, 6.443, 9.481], [9.346, 2.083, 5.974], [3.34, 6.514, 8.091], [2.411, 8.58, 6.065], [6.914, 4.845, 7.258], [6.559, 9.81, 12.776], [8.411, 7.38, 7.797], [0.315, 9.373, 9.783], [8.676, 10.399, 11.091], [2.587, 2.225, 10.138], [0.404, 7.352, 8.194], [8.251, 6.157, 5.475], [1.647, 2.975, 7.272], [6.047, 0.08, 5.908], [3.055, 10.335, 11.488], [5.942, 1.275, 8.245], [5.789, 2.079, 9.684], [10.173, 9.781, 5.649], [5.142, 9.125, 9.677], [8.738, 3.546, 5.49], [4.301, 10.26, 10.438], [0.667, 8.96, 8.214], [4.321, 9.172, 14.197], [4.204, 2.254, 10.009], [3.475, 0.68, 12.821], [5.42, 7.272, 13.17], [2.062, 4.46, 22.404], [9.059, 4.454, 22.41], [0.31, 0.318, 22.113], [0.316, 7.043, 23.506], [7.459, 8.001, 19.686], [7.231, 4.476, 18.501], [7.314, 5.569, 22.126], [9.003, 0.285, 18.726], [7.314, 0.32, 22.12], [5.565, 5.9, 23.937], [0.295, 3.04, 21.922], [3.812, 1.79, 23.505], [9.036, 1.636, 20.232], [2.06, 0.65, 23.923], [3.669, 4.101, 18.196], [5.559, 3.088, 23.89], [3.81, 9.571, 18.282], [2.071, 8.343, 23.869], [3.83, 8.292, 21.917], [0.307, 1.792, 23.505], [3.652, 6.678, 18.267], [3.82, 7.045, 23.505], [9.092, 9.405, 20.253], [9.066, 8.341, 23.883], [9.846, 6.473, 15.276], [2.066, 5.904, 23.929], [2.054, 3.09, 23.872], [5.566, 9.705, 22.401], [0.362, 8.122, 19.771], [9.062, 0.645, 23.93], [3.815, 0.32, 22.111], [5.57, 8.342, 23.88], [7.296, 2.886, 19.822], [5.649, 0.228, 18.734], [5.565, 4.454, 22.413], [2.053, 6.926, 20.185], [3.821, 2.796, 19.847], [2.068, 4.166, 20.285], [5.336, 5.418, 18.465], [5.557, 0.645, 23.928], [9.132, 4.178, 20.159], [7.334, 9.5, 18.311], [7.31, 1.791, 23.512], [6.691, 3.809, 14.036], [9.061, 9.704, 22.403], [5.581, 1.66, 20.183], [9.069, 5.898, 23.934], [3.82, 3.041, 21.924], [9.104, 6.858, 20.001], [3.818, 5.567, 22.121], [2.093, 0.325, 18.298], [7.992, 6.981, 17.732], [5.414, 4.185, 20.224], [5.932, 2.886, 16.477], [9.053, 3.088, 23.888], [7.308, 3.038, 21.927], [2.064, 9.709, 22.397], [0.42, 6.689, 18.238], [0.312, 5.566, 22.12], [3.779, 8.145, 19.761], [2.011, 1.648, 19.801], [0.243, 2.807, 19.795], [2.094, 9.434, 20.214], [2.044, 10.192, 14.89], [5.55, 9.43, 20.265], [2.03, 5.535, 18.737], [5.711, 6.976, 19.695], [0.31, 8.291, 21.92], [7.318, 7.045, 23.512], [9.17, 5.439, 18.415], [7.32, 8.29, 21.922], [10.304, 1.688, 18.076], [10.236, 5.638, 12.577], [4.104, 1.51, 18.212], [0.253, 2.887, 16.393], [10.242, 1.5, 14.941], [3.188, 7.529, 13.167], [1.209, 4.338, 15.307], [0.195, 10.311, 14.436], [7.723, 5.833, 11.822], [6.437, 5.457, 13.119], [3.876, 2.543, 16.521], [8.265, 7.645, 15.822], [7.344, 6.095, 14.635], [0.349, 9.65, 18.322], [0.717, 5.834, 14.287], [1.775, 7.358, 14.501], [0.457, 4.163, 18.222], [7.004, 4.231, 15.914], [9.601, 9.234, 15.384], [8.833, 4.107, 16.526], [6.762, 8.691, 15.134], [7.322, 1.471, 18.346], [4.278, 1.125, 15.279], [1.991, 1.786, 16.834]]}, "structure_after_r2SCAN": {"cell_angstrom": [10.5, 10.5, 29.0], "elements": "O O O O O O Si Si Si O O O Si O Si Si Si Si O O O O O Si O O O Si O O Si O O O Si O O O Si O O Si O O O O O Si Si O Si O O O O O Si O O Si O Si O Si Si Si O O Si O O O O Hf Hf O Hf Hf O O Hf O O O Hf O O O O O O O Hf O Hf O O O O O Hf Hf O O O Hf Hf Hf O Hf O Hf O O O Hf O Hf O O O O O Hf O O O O O Hf O O Hf O Hf O O O Hf O O Hf Hf O O O O Sc O Sc O Nb O Nb Sc Sc O O Nb O O Nb O O O O O O", "tags": "110011000000110100011000011101011011011011000001000010111000010101010111122221121222212121222121212221222112111121121212212111122212111111112212111111111111111111111111", "positions_angstrom": [[9.443, 7.962, 11.574], [3.205, 5.493, 10.369], [2.245, 6.961, 5.85], [9.739, 0.756, 5.063], [2.047, 0.827, 10.725], [6.63, 9.084, 10.302], [4.377, 3.445, 6.631], [8.325, 4.834, 6.412], [2.793, 5.748, 6.778], [3.972, 4.904, 5.999], [1.731, 2.239, 8.702], [9.006, 8.667, 5.391], [5.928, 8.772, 13.796], [2.588, 8.893, 11.94], [6.05, 4.673, 8.639], [7.104, 10.294, 11.271], [5.438, 9.182, 6.468], [8.047, 7.608, 6.188], [8.058, 1.578, 6.834], [2.394, 3.352, 11.327], [4.242, 7.87, 10.13], [2.16, 9.079, 7.601], [0.265, 2.458, 6.64], [9.608, 6.411, 8.423], [4.755, 3.789, 8.192], [6.621, 3.527, 9.663], [0.204, 10.04, 12.502], [9.983, 9.439, 11.162], [3.973, 8.956, 5.792], [5.765, 5.659, 16.353], [6.451, 1.424, 6.712], [6.516, 1.235, 10.85], [4.841, 4.681, 12.213], [10.213, 9.863, 7.27], [9.325, 6.351, 11.494], [2.548, 5.588, 12.876], [1.187, 9.284, 5.193], [5.662, 6.038, 9.319], [3.573, 0.134, 14.314], [9.506, 5.06, 7.524], [9.56, 5.936, 9.947], [3.262, 4.67, 11.759], [5.422, 9.258, 8.111], [1.712, 4.614, 7.25], [3.032, 2.526, 6.518], [6.487, 8.022, 6.061], [5.645, 2.652, 6.0], [4.091, 6.443, 9.479], [9.346, 2.083, 5.974], [3.34, 6.514, 8.091], [2.411, 8.58, 6.065], [6.914, 4.845, 7.258], [6.582, 9.831, 12.745], [8.411, 7.38, 7.797], [0.342, 9.389, 9.772], [8.695, 10.406, 11.056], [2.592, 2.229, 10.134], [0.404, 7.352, 8.194], [8.251, 6.157, 5.475], [1.647, 2.975, 7.272], [6.047, 0.08, 5.908], [3.083, 10.343, 11.479], [5.942, 1.275, 8.245], [5.792, 2.084, 9.677], [10.173, 9.781, 5.649], [5.151, 9.114, 9.675], [8.738, 3.546, 5.49], [4.319, 10.262, 10.418], [0.667, 8.96, 8.214], [4.36, 9.181, 14.172], [4.21, 2.257, 10.005], [3.525, 0.695, 12.799], [5.477, 7.299, 13.12], [2.066, 4.551, 22.213], [9.063, 4.545, 22.219], [0.314, 0.41, 21.921], [0.319, 7.134, 23.314], [7.472, 8.096, 19.502], [7.24, 4.566, 18.286], [7.317, 5.66, 21.934], [8.994, 0.385, 18.548], [7.317, 0.411, 21.928], [5.568, 5.991, 23.745], [0.298, 3.131, 21.73], [3.815, 1.882, 23.314], [9.026, 1.722, 20.062], [2.064, 0.742, 23.731], [3.656, 4.194, 18.002], [5.563, 3.179, 23.698], [3.822, 9.645, 18.081], [2.074, 8.434, 23.677], [3.833, 8.384, 21.726], [0.31, 1.883, 23.313], [3.66, 6.77, 18.087], [3.824, 7.136, 23.313], [9.093, 9.496, 20.066], [9.07, 8.432, 23.691], [9.935, 6.464, 15.288], [2.07, 5.995, 23.737], [2.058, 3.181, 23.68], [5.57, 9.796, 22.209], [0.368, 8.222, 19.587], [9.066, 0.736, 23.739], [3.819, 0.411, 21.919], [5.574, 8.433, 23.689], [7.292, 2.976, 19.626], [5.649, 0.337, 18.532], [5.569, 4.546, 22.222], [2.065, 7.033, 19.997], [3.809, 2.894, 19.662], [2.079, 4.27, 20.1], [5.33, 5.516, 18.274], [5.561, 0.736, 23.737], [9.122, 4.271, 19.975], [7.342, 9.6, 18.134], [7.313, 1.882, 23.321], [6.707, 3.847, 13.959], [9.065, 9.796, 22.212], [5.583, 1.756, 19.984], [9.072, 5.989, 23.743], [3.823, 3.132, 21.732], [9.115, 6.947, 19.844], [3.821, 5.658, 21.929], [2.121, 0.392, 18.136], [8.015, 7.074, 17.59], [5.419, 4.279, 20.023], [5.851, 3.04, 16.403], [9.057, 3.18, 23.697], [7.311, 3.129, 21.736], [2.068, 9.8, 22.206], [0.423, 6.798, 18.073], [0.316, 5.657, 21.928], [3.803, 8.235, 19.566], [1.993, 1.752, 19.614], [0.238, 2.893, 19.617], [2.113, 9.542, 20.018], [2.08, 10.228, 14.853], [5.547, 9.535, 20.068], [2.033, 5.639, 18.554], [5.723, 7.074, 19.494], [0.313, 8.382, 21.728], [7.322, 7.136, 23.32], [9.194, 5.533, 18.261], [7.323, 8.381, 21.731], [10.257, 1.81, 17.9], [10.299, 5.677, 12.572], [4.061, 1.596, 18.058], [0.229, 2.967, 16.25], [10.242, 1.574, 14.798], [3.262, 7.542, 13.15], [1.368, 4.382, 15.264], [0.24, 10.385, 14.366], [7.781, 5.844, 11.752], [6.484, 5.482, 13.037], [3.795, 2.656, 16.361], [8.34, 7.691, 15.699], [7.432, 6.129, 14.518], [0.35, 9.761, 18.153], [0.807, 5.87, 14.27], [1.864, 7.383, 14.503], [0.463, 4.263, 18.06], [7.01, 4.311, 15.836], [9.649, 9.291, 15.286], [8.857, 4.145, 16.369], [6.798, 8.726, 15.097], [7.322, 1.579, 18.153], [4.327, 1.129, 15.267], [1.962, 1.853, 16.682]]}, "run_times": ["melt and quench of 2 cells with the learned potential PET-MAD, 64 runs (168 atoms): 2,104 to 5,550 s each on 4 vCPUs (AMD EPYC, Intel Xeon).", "r²SCAN relaxation, 128 runs (168 atoms): 101 to 1,248 s each on 16 vCPUs (AMD EPYC, Intel Xeon).", "HSE06 single point, 4 runs (168 atoms): 422 to 907 s each on 16 vCPUs (AMD EPYC, Intel Xeon)."]}